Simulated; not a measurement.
{"formula": "Cu14AuZn", "space_group": "Amm2", "property": "plasma frequency and Fermi velocity", "method": {"name": "r²SCAN", "program": "The DFT code and BoltzTraP2 26.3.1", "known_error": "In our tests on 28 metals, its plasma frequencies missed the measured ones by 13% in the median and were mostly too high, most of all in the magnets Fe and FeSn, at 1.7 and 2.6 times the measured."}, "notes": ["BoltzTraP2 interpolated the bands from 8800 irreducible k-points. The sums over the Fermi surface are at 300 K, without spin–orbit coupling. The plasma frequency is Drude's, unscreened. All electrons are taken to have one mean free path λ, which isn't calculated. Correlations that make electrons heavier are left out."], "values": {"plasma_frequency_eV": 6.87, "rms_fermi_velocity_1e5_m_per_s": 8.79, "resistivity_times_mean_free_path_1e-16_ohm_m2": 9.72, "lowest_plasma_frequency_eV": 6.41, "highest_plasma_frequency_eV": 7.32, "resistivity_times_mean_free_path_along_best_axis_1e-16_ohm_m2": 8.79, "resistivity_times_mean_free_path_along_worst_axis_1e-16_ohm_m2": 11.4}, "structure": {"cell": {"a": 8.403, "b": 5.144, "c": 8.889}, "sites": [["Cu", "2a", 0, 0, 0], ["Cu", "2a", 0, 0, 0.4989], ["Cu", "4c", 0.2421, 0, 0.6633], ["Cu", "4c", 0.2474, 0, 0.1651], ["Cu", "4d", 0, 0.2483, 0.2486], ["Cu", "4e", 0.5, 0.2499, 0.583], ["Cu", "8f", 0.2414, 0.2469, 0.4174], ["Au", "2b", 0.5, 0, 0.8332], ["Zn", "2b", 0.5, 0, 0.3334]], "relaxed_in": "r²SCAN", "starting_structure": "a calculated one from the Alexandria database"}, "ground_state": {"method": "r²SCAN", "program": "dft", "energy_above_hull_meV_per_atom": 20, "magnetic_order": "none"}, "notes_on_the_results": {"notes": ["The plasma frequency is 7.32 eV along b, 6.84 along c and 6.41 along a, with a root mean square of 6.87. On their own k-mesh, these sums have 0.28 states per eV and atom at the Fermi level.", "The resistivity times λ is 8.79 × 10⁻¹⁶ Ω m² along b, 9.36 along c and 11.4 along a, with a harmonic mean of 9.72."]}, "run_times": {"this_property": ["r²SCAN single point with band energies, 35 runs (16 atoms, 256 k-points): from 48 s (bands at 200 k-points) to 3.1 min (bands at 517 k-points) on 16 vCPUs, summing to 69 min.", "BoltzTraP2, band interpolation and Boltzmann transport, 4 runs (16 atoms, 8 bands): from 11 s (78 irreducible k-points) to 38 s (1,281 irreducible k-points) on 4 vCPUs (AMD EPYC), summing to 90 s.", "BoltzTraP2, band interpolation and Boltzmann transport, 2 runs (16 atoms, 8 bands): 53 s (3,300 irreducible k-points) and 4.8 min (8,800 irreducible k-points) on 32 vCPUs.", "Together these used 22 vCPU-hours."]}}